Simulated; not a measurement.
{"property": "how strain changes a hop's barrier", "host": "bcc Ta", "formula": "Ta", "defect": "Al on a site of Ta paired with a vacancy of Ta", "symbol": "Al_Ta–v_Ta", "method": "Plane-wave PAW DFT, in a supercell of 128 sites with 4×4×4 k-points, Methfessel–Paxton smearing of 0.2 eV and the defect's own symmetry, at 0 K and without vibrations, dispersion or spin–orbit coupling. The starts are the lowest form and the highest saddle of the lowest path for long-range travel that a search with elastic bands had found in r²SCAN, without strain and with an older build. That path keeps the vacancy within 4.7 Å of the guest. PBEsol relaxed the atoms to 0.005 eV/Å without strain, and to 0.01 at each strain of the series. The saddle, to twice those forces, came from a minimum-mode search on 2×2×2 k-points that tested its curvature and order once but not its ends, and was mostly followed by relaxations across that mode and our own Newton steps along it. r²SCAN and RPBE each moved the atoms again, without strain. Each method has its own lattice and elastic constants, and its cutoff's middle is 390 eV in PBEsol, 450 eV in r²SCAN and 390 eV in RPBE. Each relaxed cell was searched for lower electronic states of that symmetry. A strained one starts from the unstrained structure and magnetic order, so another form may come lower under strain. Dipoles come from the stress less the perfect supercell's, averaged over the defect's own symmetry.", "known_error": "This kind missed its check against measurements. The main methods missed five measured migration volumes, all small and four of them in metals, by 93% of their mean size on average, and one in its sign. PBEsol came within 15% on average of ten activation volumes of diffusion in Cu, Ag, Au and Al, but those are mostly the vacancy's formation. Five interstitials' anisotropies at rest in bcc metals came within 4% on average, though four were measured only as one range. No compound or saddle's anisotropy was checked. The k-mesh suits the barrier and the migration volume, in which its error mostly cancels, but is coarse for each state's own relaxation volume and dipole. ", "definitions": "Strain and stress are positive in tension. The conventional cell's a lies along x and its b in the plane of x and y, and tensors are listed as xx, yy, zz, yz, xz and xy. The elastic dipole is minus the formation energy's slope in the strain, with the atoms' chemical potentials fixed. The relaxation volume is that energy's slope in the pressure, where 1 Å³ is 6.24 meV/GPa. It's the crystal's change of volume at a fixed number of sites. An atom's listed neighbours are only its nearest, and may leave out bonds that are over about a tenth longer. So these volumes and the series leave out the new site that a vacancy's atom may take elsewhere, which its formation volume and enthalpy would include. The barrier is the saddle's energy over the lowest form's, which needn't lie beside it, and leaves out the defect's formation. The migration dipole is the saddle's less the mean over the lowest form's orientations, and a positive migration volume means that pressure raises the barrier. Under biaxial strain the crystal is a film on the named plane with a free face, and under uniaxial stress a bar along the named direction with free sides, both by linear elasticity. Slopes are for the printed orientation under each equivalent plane or direction. The series takes at each sign the one that lowers the energy most, as if the defect could turn, and does so for the form and the saddle separately, so it gives the easiest copy of this hop, which needn't be enough for long-range travel. The barrier's slopes hold only while a strain splits the lowest form's orientations by less than kT.", "notes": ["Another saddle on the path lay within 0.15 eV of this one, and could become the highest under strain."], "host_crystal": {"space_group": "Im-3m", "a_b_c_Å": {"PBEsol": [3.281, 3.281, 3.281], "r²SCAN": [3.304, 3.304, 3.304], "RPBE": [3.339, 3.339, 3.339]}, "volume_per_atom_Å3": {"PBEsol": 17.65, "r²SCAN": 18.04, "RPBE": 18.61}, "bulk_modulus_GPa": {"PBEsol": 206, "r²SCAN": 201, "RPBE": 186}, "elastic_constants_in_PBEsol_GPa": {"C11": 286, "C12": 166, "C44": 77}}, "lowest_form": {"structure_in_PBEsol": {"point_group_within_0.04_Å": "4mm", "in_words": "One Al has 8 Ta at 2.81 to 2.86 Å and 1 Ta at 3.13 Å, and lies on a site of Ta, which in the perfect crystal has 8 neighbours at a mean 2.84 Å. A site of Ta, which in the perfect crystal has 8 neighbours at a mean 2.84 Å, is empty, with 8 Ta at 2.65 to 2.71 Å from its middle.", "nearest_atoms_Å": ["Al -1.70 0.00 0.00", "Ta 0.17 1.53 -1.53", "Ta 0.17 1.53 1.53", "Ta 0.17 -1.53 -1.53", "Ta 0.17 -1.53 1.53", "Ta 3.27 1.56 -1.56", "Ta 3.27 1.56 1.56", "Ta 3.27 -1.56 -1.56", "Ta 3.27 -1.56 1.56", "Ta -3.23 -1.67 -1.67", "Ta -3.23 -1.67 1.67", "Ta -3.23 1.67 -1.67", "Ta -3.23 1.67 1.67", "Ta -4.83 0.00 0.00"]}, "Bader_charges_and_volumes_in_PBEsol": "Al +0.07 e and 14.2 Å³", "elastic_dipole_eV": {"PBEsol": [-12.0, -14.0, -14.0, 0.0, 0.0, 0.0], "r²SCAN": [-12.5, -14.1, -14.1, 0.0, 0.0, 0.0], "RPBE": [-11.7, -13.2, -13.2, 0.0, 0.0, 0.0]}, "relaxation_volume_Å3": {"PBEsol": -10.3, "r²SCAN": -10.9, "RPBE": -10.9}}, "saddle": {"structure_in_PBEsol": {"point_group_within_0.04_Å": "m", "in_words": "One Al has 8 Ta at 2.80 to 2.92 Å, and lies on a site of Ta, which in the perfect crystal has 8 neighbours at a mean 2.84 Å. One Ta lies between the sites, with 5 Ta at 2.75 to 2.81 Å and 1 Al at 2.80 Å. A site of Ta, which in the perfect crystal has 8 neighbours at a mean 2.84 Å, is empty, with 4 Ta at 2.67 to 2.71 Å, 2 Ta at 2.87 Å and 1 Al at 2.90 Å from its middle. A site of Ta, which in the perfect crystal has 8 neighbours at a mean 2.84 Å, is empty, with 7 Ta at 2.63 to 2.90 Å from its middle.", "nearest_atoms_Å": ["Al -0.62 -1.92 0.62", "Ta 0.21 0.63 -0.21", "Ta -2.13 -0.06 2.13", "Ta 2.56 1.38 -2.56", "Ta 2.55 -1.73 0.55", "Ta -0.55 -1.73 -2.55", "Ta -2.17 3.04 -0.96", "Ta 0.96 3.04 2.17", "Ta 2.59 -1.75 -2.59", "Ta -2.19 3.04 2.19", "Ta -2.31 -0.16 -0.99", "Ta 0.99 -0.16 2.31", "Ta 2.71 1.47 0.61", "Ta -0.61 1.47 -2.71", "Ta 1.03 3.19 -1.03", "Ta 1.02 -3.52 -1.02", "Ta -2.27 -3.46 -1.06", "Ta 1.06 -3.46 2.27", "Ta -2.29 -3.48 2.29"]}, "Bader_charges_and_volumes_in_PBEsol": "Al +0.18 e and 13.7 Å³; Ta -0.06 e and 21.0 Å³", "elastic_dipole_eV": {"PBEsol": [-12.9, -12.5, -12.9, -1.8, 2.2, 1.8], "r²SCAN": [-13.2, -13.2, -13.2, -1.6, 1.8, 1.6], "RPBE": [-12.0, -12.1, -12.0, -1.6, 1.8, 1.6]}, "relaxation_volume_Å3": {"PBEsol": -9.9, "r²SCAN": -10.5, "RPBE": -10.4}}, "hop": {"largest_moves_between_its_ends": "Ta by (1.4, -1.4, -1.4) Å", "barrier_eV": {"PBEsol": 0.79, "r²SCAN": 0.9, "RPBE": 0.8}, "migration_dipole_eV": {"PBEsol": [0.4, 0.8, 0.4, -1.8, 2.2, 1.8], "r²SCAN": [0.4, 0.4, 0.4, -1.6, 1.8, 1.6], "RPBE": [0.7, 0.6, 0.7, -1.6, 1.8, 1.6]}, "migration_volume_Å3": {"PBEsol": 0.4, "r²SCAN": 0.3, "RPBE": 0.6}, "slopes_of_the_barrier": {"meV_per_%_of_biaxial_strain": {"(1 1 0), (0 1 -1)": {"PBEsol": 33, "r²SCAN": 29, "RPBE": 26}, "(1 -1 0), (0 1 1)": {"PBEsol": -40, "r²SCAN": -37, "RPBE": -39}, "(1 0 -1)": {"PBEsol": -53, "r²SCAN": -40, "RPBE": -42}, "(1 0 1)": {"PBEsol": 37, "r²SCAN": 32, "RPBE": 30}}, "meV_per_%_of_strain_under_uniaxial_stress": {"[1 0 0], [0 0 1]": {"PBEsol": 1, "r²SCAN": -1, "RPBE": -2}, "[0 1 0]": {"PBEsol": -6, "r²SCAN": -1, "RPBE": -1}}}, "classical_rates_with_an_assumed_prefactor_of_1e13_per_s": {"at_400_°C": {"log10_of_hops_per_s": {"PBEsol": 7.1, "r²SCAN": 6.3, "RPBE": 7.0}, "factor_at_1_GPa_of_pressure": {"PBEsol": 0.96, "r²SCAN": 0.97, "RPBE": 0.94}, "range_of_the_methods_in_decades": 0.8}}}, "agreement_of_the_methods": "Each of the defect's volumes and slopes has 3 methods. Of the 7 that aren't close to zero, they agree on every sign, and their range is a median 20% of the largest size.", "series_in_PBEsol": {"hydrostatic_pressure": {"volume_change_%": [-1.5, 0.0, 1.5], "pressure_GPa": [3.18, 0.0, -3.0], "lowest_form": {"mean_distance_from_Al_to_its_9_nearest_Ta_Å": [2.853, 2.872, 2.891], "mean_distance_from_an_empty_site_of_Ta_to_its_neighbours_Å": [2.658, 2.678, 2.699]}, "saddle": {"mean_distance_from_Al_to_its_8_nearest_Ta_Å": [2.826, 2.844, 2.862], "mean_distance_from_an_empty_site_of_Ta_to_its_neighbours_less_any_that_has_left_its_site_Å": [2.751, 2.769, 2.788]}, "barrier_eV": [0.801, 0.794, 0.786]}, "biaxial_strain_on_(1 1 0)_unless_another_is_named": {"strain_%": [-2.0, -1.0, 0.0, 1.0, 2.0], "stress_GPa": [-6.45, -3.11, 0.0, 2.81, 5.25], "volume_change_per_unit_strain": 0.96, "lowest_form": {"plane": ["(1 1 0)", "(1 1 0)", null, "(0 1 -1)", "(0 1 -1)"], "mean_distance_from_Al_to_its_9_nearest_Ta_Å": [2.848, 2.86, 2.872, 2.886, 2.901], "mean_distance_from_an_empty_site_of_Ta_to_its_neighbours_Å": [2.648, 2.664, 2.678, 2.689, 2.7]}, "saddle": {"plane": ["(1 0 1)", "(1 0 1)", null, "(1 0 -1)", "(1 0 -1)"], "mean_distance_from_Al_to_its_8_nearest_Ta_Å": [2.819, 2.832, 2.844, 2.859, 2.874], "mean_distance_from_an_empty_site_of_Ta_to_its_neighbours_less_any_that_has_left_its_site_Å": [2.754, 2.761, 2.769, 2.785, 2.802]}, "barrier_eV": [0.75, 0.768, 0.794, 0.747, 0.69]}, "uniaxial_stress_along_[1 0 0]_unless_another_is_named": {"strain_%": [-1.0, 0.0, 1.0], "stress_GPa": [-1.66, 0.0, 1.61], "volume_change_per_unit_strain": 0.26, "lowest_form": {"direction": ["[0 1 0]", null, "[1 0 0]"], "mean_distance_from_Al_to_its_9_nearest_Ta_Å": [2.87, 2.872, 2.879], "mean_distance_from_an_empty_site_of_Ta_to_its_neighbours_Å": [2.674, 2.678, 2.681]}, "saddle": {"direction": ["[1 0 0]", null, "[0 1 0]"], "mean_distance_from_Al_to_its_8_nearest_Ta_Å": [2.841, 2.844, 2.849], "mean_distance_from_an_empty_site_of_Ta_to_its_neighbours_less_any_that_has_left_its_site_Å": [2.765, 2.769, 2.772]}, "barrier_eV": [0.799, 0.794, 0.804]}}, "run_times": ["PBEsol relaxation and search for lower states of the perfect supercell, in the DFT code (128 atoms): 106 s on 32 vCPUs (AMD EPYC).", "PBEsol relaxation and search for lower states, in the DFT code (127 atoms): 1,125 s on 32 vCPUs (Intel Xeon).", "PBEsol relaxations and searches for lower states under strain of the perfect supercell, in the DFT code, 7 runs (128 atoms): 295 to 2,877 s each on 32 vCPUs (AMD EPYC, Intel Xeon).", "PBEsol relaxations and searches for lower states under strain, in the DFT code, 3 runs (127 atoms): 1,130 to 2,997 s each on 32 vCPUs (AMD EPYC, Intel Xeon).", "PBEsol saddle search, in the DFT code (127 atoms): 975 s on 32 vCPUs (AMD EPYC).", "PBEsol saddle search and search for lower states, in the DFT code (127 atoms): 925 s on 32 vCPUs (AMD EPYC).", "PBEsol saddle searches and searches for lower states under strain, in the DFT code, 3 runs (127 atoms): 2,346 to 12,446 s each on 32 vCPUs (Intel Xeon).", "PBEsol saddle searches and searches for lower states under strain, in the DFT code, in which at least one calculation stopped for want of memory (127 atoms): 601 s on 32 vCPUs (Intel Xeon).", "r²SCAN relaxation and search for lower states of the perfect supercell, in the DFT code (128 atoms): 153 s on 32 vCPUs (AMD EPYC).", "r²SCAN relaxation and search for lower states, in the DFT code (127 atoms): 749 s on 32 vCPUs (AMD EPYC).", "r²SCAN saddle search and search for lower states, in the DFT code (127 atoms): 2,356 s on 32 vCPUs (Intel Xeon).", "RPBE relaxation and search for lower states of the perfect supercell, in the DFT code (128 atoms): 99 s on 32 vCPUs (AMD EPYC).", "RPBE relaxation and search for lower states, in the DFT code (127 atoms): 883 s on 32 vCPUs (Intel Xeon).", "RPBE saddle search and search for lower states, in the DFT code (127 atoms): 3,768 s on 32 vCPUs (Intel Xeon)."]}